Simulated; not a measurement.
{"formula": "FrAuTl2", "space_group": "Cmcm", "property": "electric field gradients and quadrupole couplings", "method": {"name": "r²SCAN", "program": "dft", "known_error": "These runs use's own PAW data, which differ from the ground state's."}, "notes": ["The gradients are for atoms at rest. Vzz is the tensor's principal value of largest size. A coupling is the size of eQVzz/h, for the isotope's tabulated quadrupole moment Q (Stone, IAEA, INDC(NDS)-0833, 2021).", "Spin–orbit coupling is left out, which can move the gradients at and beside Au and Tl. In our tests it moved some heavy elements' by next to nothing, and Bi's in Bi₂Se₃ by over half.", "We haven't compared a gradient at Fr and Tl with measurement, so the known error doesn't cover it.", "The remaining notes are on the crystal's structure and ground state.", "Nearly all the compounds of Fr from which the hull is built are copies of like elements' compounds, so a missing competing phase is likelier than usual."], "caution": "Some of these results are doubtful; see the notes after them.", "structure": {"cell": {"a": 4.597, "b": 14.249, "c": 8.687}, "sites": [["Fr", "4c", 0, 0.0375, 0.25], ["Au", "4c", 0, 0.7638, 0.25], ["Tl", "8f", 0, 0.3284, 0.0571]], "relaxed_in": "r²SCAN", "starting_structure": "a guess, made by putting other elements into another crystal's structure, with its cell estimated from like compounds, by learned potentials and a fit to DFT's volumes"}, "values": {"sites": {"Fr": {"Vzz_1e21_V_per_m2": -19.3, "asymmetry": 0.61}, "Au": {"Vzz_1e21_V_per_m2": 14.6, "asymmetry": 0.68, "Vzz_axis": "along b", "isotope": "197Au", "quadrupole_coupling_size_MHz": 193, "highest_NQR_line_MHz": 104}, "Tl": {"Vzz_1e21_V_per_m2": 9.89, "asymmetry": 0.46}}}, "ground_state": {"method": "r²SCAN", "program": "dft", "energy_above_hull_meV_per_atom": 2, "magnetic_order": "none"}, "notes_on_the_results": {"notes": ["By Löwdin's projections in the DFT code, Au's d orbitals hold 9.72 electrons, and dxy + dx²−y² − (dxz + dyz)/2 − dz² is −0.08, with z along the axis of Vzz. These counts move charge from anions to cations, so they compare only between sites with like neighbours, and to about 0.03 electron. A positive imbalance makes Vzz more positive, but uneven p orbitals, which aren't counted, often outweigh it.", "The gradient at Au is less sure than the known error says. Those of linear gold(I) were 11 to 38% too small, and those of square-planar gold(III) up to 1.9 mm/s off, most of all where the measured one is near zero.", "At Fr and Tl, a coarser mesh of k-points may change the gradient by up to a quarter, or by 0.04 × 10²¹ V/m² where it is small."]}, "run_times": {"this_property": ["r²SCAN single point with electric field gradients (8 atoms, 1,440 k-points): 77 s on 4 vCPUs (Intel Xeon).", "r²SCAN single point with electric field gradients on a coarser k-mesh as a check (8 atoms, 750 k-points): 99 s on 4 vCPUs (Intel Xeon).", "r²SCAN single point (8 atoms, 324 k-points): 26 s on 4 vCPUs (AMD EPYC).", "Together these used 13 vCPU-minutes."]}}